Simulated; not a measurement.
{"formula": "RbK2US4", "space_group": "P2/m", "property": "refractive index and optical absorption", "method": {"name": "r²SCAN+rVV10 by independent particles, moved to HSE06's gap, without excitons, local fields, phonons or spin–orbit coupling", "program": "dft", "known_error": "We have no test on magnets, and in our tests on 54 other crystals with direct gaps over 1.2 eV, it missed the refractive index measured below the gap by 3% on average."}, "notes": ["Spin–orbit coupling, which is left out, splits a partly filled f shell, and may change the gap and this spectrum markedly.", "The onsets share the error of HSE06's gap. We have no test on such magnets, and in our tests on four magnetic dioxides of actinides HSE06 missed the measured gap by 0.3 eV on average.", "The remaining notes are on the crystal's structure and ground state.", "A partly filled 5f shell has several states in r²SCAN, and a calculation can end in one that is up to 0.1 eV per atom above the lowest, with another gap and another ranking of the magnetic orders.", "The ground state's moments on uranium are the spins alone, without the orbital moments that spin–orbit coupling brings. The real moments on uranium, and their order, may be quite different, or they may vanish.", "r²SCAN puts the filled 5f levels of uranium too high and the empty ones too low, so the real gap may be much wider than r²SCAN's.", "With spin–orbit coupling a gap in r²SCAN+rVV10 is usually too narrow, so it needn't be nearer the real one than the gap without.", "r²SCAN+rVV10 can choose the wrong magnetic order, or give one to a crystal that really has none."], "caution": "Some of these results are doubtful; see the notes after them.", "values": {"refractive_index_at_long_wavelengths": 2.09, "electronic_permittivity": 4.36, "refractive_index_at_589_nm": 2.22, "refractive_index_at_589_nm_by_polarisation": {"at 54° from a": 2.04, "along b": 2.25, "at 34° from c": 2.34}, "birefringence_at_long_wavelengths": 0.229, "birefringence_at_589_nm": 0.295, "abbe_number": null, "onset_of_direct_absorption_at_1_per_μm_eV": 2.71, "onset_above_band_gap_eV": 0.49, "onset_of_direct_absorption_at_10_per_μm_eV": 3.31, "direct_absorption_at_589_nm_per_μm": 0, "efficiency_of_an_ideal_solar_cell_0.5_μm_thick_by_direct_absorption_percent": 6.9}, "structure": {"cell": {"a": 7.565, "b": 4.191, "c": 7.844, "beta": 110.06}, "sites": [["Rb", "1a", 0, 0, 0], ["K", "1e", 0.5, 0.5, 0], ["K", "1g", 0.5, 0, 0.5], ["U", "1f", 0, 0.5, 0.5], ["S", "2m", 0.2055, 0, 0.6994], ["S", "2n", 0.2056, 0.5, 0.3074]], "relaxed_in": "r²SCAN+rVV10", "starting_structure": "a calculated one from the Alexandria database"}, "ground_state": {"method": "r²SCAN+rVV10", "program": "dft", "energy_above_hull_meV_per_atom": 52, "magnetic_order": "antiferromagnetic"}, "notes_on_the_results": {"notes": ["Every transition is moved up by 1.19 eV, which makes the least direct gap 2.31 eV, as in HSE06. The band gap in HSE06 is 2.22 eV, and without phonons nothing is absorbed between the two.", "The transition across r²SCAN+rVV10's least direct gap is forbidden or nearly so: its Kane energy 2|p|²/m is under 0.01 eV. The first transition at that point whose mean Kane energy is 1 eV or more lies 2.72 eV higher.", "Direct absorption that is under 1 per μm, but can still matter in a thick piece, begins at the least direct gap of 2.31 eV.", "Some polarisation reaches 1 per μm at 2.67 eV, and at 3.17 eV all of them do, a spread of 0.50 eV. The first polarisation lies at 33° from c and the last at 50° from c, 82° apart.", "Up to 9 eV, the mean ε₂, smoothed by 0.1 eV, has peaks of 3.1 at 3.9 eV, 6.0 at 5.4 eV, 5.5 at 6.2 eV and 3.4 at 7.6 eV.", "The mean index rises by 0.1386 from 656 to 486 nm, for an Abbe number of 8.8, which doesn't count, since the crystal absorbs at or near those wavelengths.", "Sunlight (AM1.5G) offers 10.3 mA/cm² above the band gap of 2.22 eV, of which a film 500 nm thick on a mirror, with no reflection at its front, absorbs 4.0 by direct transitions. With only the radiative loss of a perfect absorber with that gap, a film's efficiency would be 6.9%. That is as uncertain as the absorption near the edge.", "The shift exceeds the gap that it corrects, so the strength of the absorption near the edge is uncertain. Where that absorption is strong, the index is uncertain too, even at long wavelengths. In a magnet one shift for all transitions is crude, and those within an ion's own shell, which colour many such crystals, are missing. With uranium, spin–orbit coupling could lower the edge by anything from almost nothing to about 1.2 eV, and no value from this spectrum is corrected for that. If p, d or f levels of uranium form a band edge, spin–orbit coupling mixes them, which can brighten a weak or forbidden transition, though not one that parity forbids, and can shrink the spread between polarisations. r²SCAN+rVV10 misplaces the f levels of uranium, so the transitions from or to them are unreliable."]}, "run_times": {"this_property": ["HSE06 single point with band energies, 2 runs (16 atoms, 20 k-points, bands at 7 k-points, spin-polarised): 12 min each on 16 vCPUs (Intel Xeon).", "PBEsol+U single point, 2 runs (16 atoms, 6 k-points, spin-polarised): 15 to 18 s each on 4 vCPUs (Intel Xeon).", "PBEsol+U search for the lowest filling of the orbitals (16 atoms, 6 k-points, spin-polarised, light settings): 18 s on 4 vCPUs (Intel Xeon).", "r²SCAN+rVV10 single point with independent-particle optics, 2 runs (16 atoms, 90 k-points, spin-polarised): 97 s (1 k-point for the optics, 50 empty bands) and 44 min (107 empty bands, k·p interpolation between the k-points) on 16 vCPUs (Intel Xeon).", "Together these used 18 vCPU-hours."]}}